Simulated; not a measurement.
{"step": "SiHOC(CH3)(CHC(CH3)(O))* → acac* + SiH*", "abbreviations": {"acac": "acetylacetonate, C5H7O2"}, "face": "NiSi(111)", "about": "Part of a network of reactions for the thermal atomic layer deposition of NiSi on itself. The slab was cut from the crystal at rev-vdW-DF2's lattice (a = 5.156, b = 3.364, c = 5.600 Å), and is 8.2 Å thick, with its lowest 57% of atoms held and Ni and Si outermost. In rev-vdW-DF2 it had the lowest surface energy, by only 1 to 3%, of 39 endings of 9 low-index faces that aren't polar, each in its smallest cell, at chemical potentials midway between those of the film's equilibria with its two neighbouring solids. In rev-vdW-DF2's tests of this slab with Cl, CO and an adatom, a finer k-mesh than the energies' moved an energy of adsorption by up to 0.01 eV (0.8%), a wider cell (where the site was the same) by 0.009 eV (0.7%), and more held layers by 0.03 eV (2.3%), where the percentages are of those energies' mean size.", "method": "Plane-wave PAW DFT in our DFT code. rev-vdW-DF2 made the structures and vibrations, from starts that learned potentials proposed, and r²SCAN+rVV10, optB88-vdW and RPBE are single points on those structures. optB88-vdW is close kin to rev-vdW-DF2, so their agreement shows little, and RPBE has no dispersion, so it binds large fragments too weakly. A star marks what is adsorbed. Each fragment is alone in its cell on a clean face, where a film that grows is crowded and rough. Energies are electronic, with no zero-point energy unless they say so. The slab is Ni42Si48, with its lowest 51 atoms held, in a cell of 1.16 nm² by 25 Å, with a dipole correction. Its k-mesh is 2×2 shifted for structures and 3×3 shifted for energies, which are extrapolated from a Gaussian smearing of 0.2 eV. Each energy had a search for lower electronic states. rev-vdW-DF2's also tested for a magnet, and the other methods have spin only where it found one. Wavenumbers are with the slab held still, so by the reduced mass the stretch of a bond to one of its atoms is too low, by up to about half where that atom is much the lighter. Reactants and products are each at their lowest found, and apart, from runs that aren't among those timed here. Atoms count as bonded within 1.22 times the sum of their covalent radii plus 0.1 Å, and hollows of different stacking aren't told apart.", "search": "The learned potential PET-MAD began 18 scans and 40 guesses with the bonds half made, and refined the lowest, which it also tried at 24 other places. Another learned potential climbed from 32 copies of the lowest tops. DFT tried 2 of the lowest paths, and a lower one may exist. Moves between sites and conformers are taken to be faster than the step. One calculator jumped between all these structures, which is the likely cause of any warning on its trajectory's energy.", "known_errors": ["Against 15 barriers of small molecules on Ru, Rh, Ir and NiAl, derived from measurements (three are those of functionals that match molecular beams, one of them RPBE), the mean absolute error was 0.41 eV (46% of the mean size) in rev-vdW-DF2, 0.50 (55%) in r²SCAN+rVV10, 0.35 (39%) in optB88-vdW and 0.16 (18%) in RPBE. On average rev-vdW-DF2 put the 7 from the gas 0.56 eV (77%) too low, the 5 splittings on the surface 0.29 eV (31%) too low and the 3 recombinations 0.28 eV (22%) too high. In rev-vdW-DF2, 29 differences between them of over 0.2 eV (0.87 on average) were 58% off, and 86% had the right sign. So rev-vdW-DF2 missed our pass mark (0.2 eV and 25%, with differences under 50% off and 85% right in sign). RPBE met it. Trends between faces are barely tested. No measured case had a halogen, a precursor or a large ligand, or was on Mo or a silicide.", "A random 162 steps were searched again on PET-MAD alone, about three times as hard and from another seed. In rev-vdW-DF2 its top was over 0.1 eV lower (about 14% of a typical barrier) in 24, and that much higher in 11. Only 10 of the lower ones were converged saddles that lead to the products, and those were at most 0.5 eV lower.", "As a test of the program alone, VASP made r²SCAN+rVV10 single points on the same structures for 1099 steps of smaller fragments without spin. Its barriers differed from our DFT code's by a mean 0.004 eV (0.6% of their mean size), and by at most 0.03."], "outcome": "The top is a saddle that was converged on DFT's forces, with a negative curvature along its mode. DFT relaxations from its two sides gave the structures before and after it. Those could stop at 0.05 eV/Å, so either may be a shelf and no true minimum.", "top_above_the_reactants_eV": {"rev-vdW-DF2": 0.53, "r²SCAN+rVV10": 0.52, "optB88-vdW": 0.64, "RPBE": 0.52, "range": "0.12 eV, 22% of their mean size (0.12 eV without RPBE)"}, "reaction_energy_eV": {"rev-vdW-DF2": -0.67, "r²SCAN+rVV10": -0.9, "optB88-vdW": -0.51, "RPBE": -0.66, "range": "0.39 eV, 57% of their mean size (0.39 eV without RPBE)", "signs": "agree"}, "rates": {"about": "By transition-state theory, at kT/h over the highest in free energy of the top and the two sides, with no tunnelling, diffusion or count of equivalent paths. Where two fragments meet, a constant is per site, and is to be multiplied by both coverages. The adsorbate's atoms vibrate harmonically on a rigid slab, with imaginary modes and those under 50 cm⁻¹ raised to that, which understates the entropy of what is loosely bound.", "°C": [200, 300, 400], "forward": {"rev-vdW-DF2_zero_point_change_to_the_top_eV": -0.04, "rev-vdW-DF2_prefactor_over_the_top_at_300_°C_per_s": "6.0e+12", "log10_rate_constant_per_s": {"rev-vdW-DF2": [7.6, 8.5, 9.2], "r²SCAN+rVV10": [7.6, 8.6, 9.2], "optB88-vdW": [6.4, 7.5, 8.3], "RPBE": [7.7, 8.6, 9.2], "range": [1.3, 1.1, 0.9], "range_without_RPBE": [1.2, 1.1, 0.9]}}, "backward": {"rev-vdW-DF2_zero_point_change_to_the_top_eV": -0.02, "rev-vdW-DF2_prefactor_over_the_top_at_300_°C_per_s": "7.5e+12", "log10_rate_constant_per_s": {"rev-vdW-DF2": [0.3, 2.5, 4.1], "r²SCAN+rVV10": [-2.1, 0.5, 2.4], "optB88-vdW": [0.8, 3.0, 4.5], "RPBE": [0.5, 2.6, 4.2], "range": [2.9, 2.5, 2.1], "range_without_RPBE": [2.9, 2.5, 2.1]}}}, "in_rev-vdW-DF2": {"apart": {"SiHOC(CH3)(CHC(CH3)(O))*": "O to 1 Si; C to 1 Si; Si to 2 Si", "acac*": "O to 1 Si (×2); C to 1 Si", "SiH*": "Si to 2 Ni and 3 Si"}, "along_the_path": {"before": {"eV_against_the_top_on_the_structures_mesh": -0.08, "parting_O14–Si15_Å": 1.88, "bonded": "C to 1 Si (×2); O to 1 Si; Si to 1 Ni and 3 Si"}, "top": {"eV_against_the_top_on_the_structures_mesh": 0.0, "parting_O14–Si15_Å": 2.3, "bonded": "C to 1 Si (×2); O to 1 Si; Si to 1 Ni and 3 Si"}, "after": {"eV_against_the_top_on_the_structures_mesh": -0.32, "parting_O14–Si15_Å": 3.45, "bonded": "C to 1 Si (×2); O to 1 Si; Si to 2 Ni and 3 Si"}}, "at_the_top": {"bonds_to_the_slab_Å": {"C5–Si(s)": [2.01], "O6–Si(s)": [1.68], "C7–Si(s)": [2.02], "Si15–Si(s)": [2.4, 2.48, 2.56], "Si15–Ni(s)": [2.48]}, "own_bonds_Å": {"C1–C5": 1.52, "C5–O6": 1.45, "C5–C7": 1.56, "C7–C9": 1.46, "C9–C10": 1.5, "C9–O14": 1.26, "Si15–H16": 1.5}, "bader_charge_e": -1.74, "bader_charges_e": {"C1": 0.03, "C5": -0.05, "O6": -1.3, "C7": -0.52, "C9": 0.84, "C10": -0.01, "O14": -1.17, "Si15": 0.88}, "work_function_eV": {"clean": 4.92, "with_it": 4.34}, "d_band_centre_of_the_bonded_atoms_when_clean_eV": -2.02, "largest_move_of_a_slab_atom_Å": 0.34, "wavenumbers_cm-1": "92i 81 122 151 153 176 186 210 217 242 253 259 285 360 409 471 499 516 584 613 654 722 814 842 912 974 982 1000 1046 1068 1104 1191 1310 1337 1345 1404 1413 1422 1429 1513 2056 2926 2927 2939 2978 2997 3021 3050", "structure_Å": "C1 0.00 0.00 2.72; H2 0.59 -0.15 3.63; H3 -0.94 -0.56 2.80; H4 -0.23 1.07 2.62; C5 0.78 -0.47 1.50; O6 2.01 0.30 1.45; C7 1.23 -1.95 1.60; H8 2.25 -1.94 2.02; C9 0.46 -2.99 2.27; C10 1.20 -3.90 3.20; H11 0.61 -4.78 3.47; H12 2.17 -4.21 2.76; H13 1.44 -3.34 4.12; O14 -0.76 -3.20 2.01; Si15 -1.20 -5.24 1.06; H16 -1.61 -5.51 2.49; Si(s) -0.25 -0.19 -0.20; Si(s) 2.84 0.36 -0.02; Si(s) 1.51 -2.59 -0.29; Si(s) -1.55 -3.30 -0.56; Si(s) -1.97 -7.07 -0.29; Ni(s) -3.33 -5.02 -0.19; Si(s) 0.98 -5.91 0.10"}}, "run_times": ["a search for a fragment's poses with the learned potential PET-MAD (106 atoms): 926 s on 16 vCPUs (AMD EPYC).", "a search for a step's saddles with the learned potential PET-MAD (106 atoms): 1,862 s on 16 vCPUs (AMD EPYC).", "rev-vdW-DF2 search for a saddle and its ends in our DFT code, with the learned potential PET-MAD choosing the steps (106 atoms): 2,204 s on 16 vCPUs (AMD EPYC).", "rev-vdW-DF2 relaxation of a slab in our DFT code (90 atoms): 40 s on 16 vCPUs (AMD EPYC).", "rev-vdW-DF2 single point on a slab in our DFT code, with a search for lower electronic states, 3 runs (90 to 106 atoms): 27 to 363 s each on 16 vCPUs (AMD EPYC).", "r²SCAN+rVV10 single point on a slab in our DFT code, with a search for lower electronic states, 2 runs (90 to 106 atoms): 126 to 208 s each on 16 vCPUs (AMD EPYC).", "optB88-vdW single point on a slab in our DFT code, with a search for lower electronic states, 2 runs (90 to 106 atoms): 44 to 63 s each on 16 vCPUs (AMD EPYC, Intel Xeon).", "RPBE single point on a slab in our DFT code, with a search for lower electronic states, 2 runs (90 to 106 atoms): 29 to 67 s each on 16 vCPUs (AMD EPYC).", "searches for saddles and their ends with a learned potential, and not DFT (106 atoms): 30 s on one shared H100.", "rev-vdW-DF2 force constants of an adsorbate by finite differences in our DFT code, 3 runs (106 atoms): 577 to 905 s each on 16 vCPUs (AMD EPYC)."]}